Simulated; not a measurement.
{"formula": "CsK2TeF", "space_group": "P4/mmm", "property": "band gap", "method": {"name": "HSE06, without phonons or spin–orbit coupling, but for the values that name the coupling", "program": "dft", "known_error": "In our tests on 150 semiconductors to which it gave 1 to 4 eV, HSE06 missed the measured gap by 0.3 eV on average, and was up to about 1 eV too narrow in ionic ones."}, "notes": ["The change that spin–orbit coupling makes to the gap is from HSE06 made self-consistent with it.", "In our tests on 16 gaps under 4 eV, HSE06 with the coupling was 0.2 eV narrower than measured on average, and it can be 1 eV narrower in an ionic crystal."], "values": {"band_gap_eV": 2.89, "gap_type": "direct", "valence_top_at": "Γ", "conduction_bottom_at": "Γ", "least_direct_gap_eV": 2.89, "band_gap_with_spin_orbit_eV": 2.62, "least_direct_gap_with_spin_orbit_eV": 2.62}, "structure": {"cell": {"a": 5.394, "c": 5.572}, "sites": [["Cs", "1a", 0, 0, 0], ["K", "2e", 0, 0.5, 0.5], ["Te", "1c", 0.5, 0.5, 0], ["F", "1b", 0, 0, 0.5]], "relaxed_in": "r²SCAN+rVV10", "starting_structure": "a calculated one from the Alexandria database"}, "ground_state": {"method": "r²SCAN+rVV10", "program": "dft", "energy_above_hull_meV_per_atom": 50, "band_gap_eV": 2.55, "band_gap_with_spin_orbit_eV": 2.31, "magnetic_order": "none"}, "run_times": {"this_property": ["HSE06 single point with band energies (5 atoms, 54 k-points, bands at 3 k-points): 10 s on 16 vCPUs (Intel Xeon).", "HSE06 single point (5 atoms, 3×3×3 k-mesh): 6 s on 16 vCPUs (Intel Xeon).", "HSE06+SOC single point (5 atoms, 3×3×3 k-mesh): 18 s on 16 vCPUs (Intel Xeon).", "Together these used 9.1 vCPU-minutes."]}}